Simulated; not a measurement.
{"formula": "Ag2Zn7Ga2", "space_group": "C2/m", "property": "relaxed structure and formation energy", "method": {"name": "r²SCAN", "program": "dft", "known_error": "On alloys and other crystals with few anions or none in our tests, it missed measured formation enthalpies by 0.05 eV per atom and volumes by 1.5% on average. Its competing phases and elements may have used any of our builds. Put on one zero, their energies agreed within 0.13 meV per atom in nine of ten, but about one magnetic run in fifty ended in another state."}, "notes": ["A learned potential took the relaxation's first steps, and DFT finished it. No distortion of lower symmetry was looked for, except any that an order of spins or orbitals brings, so the crystal may be unstable against one.", "The hull is built from a list of measured and predicted phases of these elements, in the same method. Most of those were relaxed by a learned potential and then loosely by DFT, which in a few left the potential's cell as it was.", "In our tests the cohesive energies of 22 transition metals missed by 0.4 eV per atom on average, and a compound carries its elements' errors in proportion.", "The states at the Fermi level are averaged over about 0.1 eV.", "A label such as Zn1 counts that element's sites, in the structure's order.", "The formation energy is relative to fcc Ag, hcp Zn and α-Ga.", "Our list of phases has no other structure of this formula, so none was compared."], "values": {"formation_energy_eV_per_atom": 0.049, "energy_above_hull_meV_per_atom": 79, "cohesive_energy_eV_per_atom": 1.93, "band_gap_eV": 0.0, "states_at_fermi_level_per_eV_per_atom": 0.24, "unenhanced_sommerfeld_coefficient_mJ_per_K2_per_mol_of_atoms": 0.56, "density_g_per_cm3": 7.7, "volume_Å3_per_atom": 15.93, "magnetic_order": "none", "dimensions_of_bonding": 3, "is_polar": false, "nearest_neighbours_Å": {"Zn–Ga": 2.6, "Zn–Zn": 2.6, "Ag–Zn": 2.64}, "neighbours": {"Ag": "9 Zn at 2.64 to 2.86 Å, 2 Ga at 2.80 Å and 1 Ag at 3.02 Å [distorted cuboctahedron]", "Zn1": "6 Zn (4 at 2.60 and 2 at 3.22 Å) and 2 Ag at 2.64 Å", "Zn2": "4 Ga (2 at 2.60 and 2 at 2.83 Å), 6 Zn at 2.71 to 3.22 Å and 2 Ag at 2.82 and 2.86 Å", "Zn3": "5 Zn (4 at 2.60 to 2.71 and 1 at 3.15 Å), 2 Ga at 2.64 and 2.77 Å and 3 Ag (1 at 2.70, 1 at 2.72 and 1 at 2.81 Å)", "Ga": "8 Zn at 2.60 to 2.83 Å and 2 Ag at 2.80 Å"}, "shortest_distances_of_other_pairs_Å": {"Ga–Ga": 3.48}, "lowest_mixture_of_other_formulas": [{"formula": "AgZn5", "space_group": "P-62m", "share_of_atoms": 0.545, "formation_energy_eV_per_atom": -0.032, "structure_is_from": "OQMD"}, {"formula": "AgZn2", "space_group": "Fd-3m", "share_of_atoms": 0.273, "formation_energy_eV_per_atom": -0.048, "structure_is_by_analogy": true}, {"formula": "Ga", "share_of_atoms": 0.182}], "energy_above_that_mixture_meV_per_atom": 79}, "structure": {"cell": {"a": 6.942, "b": 8.252, "c": 6.418, "beta": 107.6}, "sites": [["Ag", "4i", 0.3964, 0, 0.176], ["Zn", "2a", 0, 0, 0], ["Zn", "4i", 0.214, 0, 0.5199], ["Zn", "8j", 0.1717, 0.2715, 0.163], ["Ga", "4h", 0, 0.2615, 0.5]], "relaxed_in": "r²SCAN", "before_relaxation": {"source": "a calculated one from the Alexandria database", "space_group": "C2/m", "cell": {"a": 6.918, "b": 8.38, "c": 6.487, "beta": 102.77}, "sites": [["Ag", "4i", 0.3837, 0, 0.1712], ["Zn", "2a", 0, 0, 0], ["Zn", "4i", 0.2024, 0, 0.5166], ["Zn", "8j", 0.1796, 0.2825, 0.1665], ["Ga", "4h", 0, 0.272, 0.5]]}}, "notes_on_the_results": {"notes": ["No lower state came from starting with parallel spins."]}, "run_times": {"relaxation_and_ground_state": ["The learned potential PET-MAD, first guess at the structure, which DFT may not use (11 atoms): 12 s on 4 vCPUs (AMD EPYC).", "r²SCAN single point, 2 runs (11 atoms): 15 s (216 k-points, light settings) and 19 s (60 k-points, spin-polarised) on 4 vCPUs (AMD EPYC).", "r²SCAN single point, 3 runs (11 atoms): from 9 s (216 k-points, spin-polarised, light settings) to 13 s (480 k-points) on 16 vCPUs (AMD EPYC), summing to 32 s.", "r²SCAN relaxation, 2 runs (11 atoms): 22 s (245 k-points, 8 steps) and 46 s (480 k-points, 11 steps) on 16 vCPUs (AMD EPYC).", "r²SCAN single point with band energies (11 atoms, 294 k-points, bands at 347 k-points): 17 s on 16 vCPUs (AMD EPYC).", "Together these used 34 vCPU-minutes."]}}